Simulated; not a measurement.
{"formula": "YTaO4", "space_group": "C2/c", "property": "surface energy and band edges", "of": {"face": "(1 1 -1)", "termination": "O, with Y at 0.26 Å beneath it as cut"}, "method": {"name": "r²SCAN on a slab, with HSE06 for the band edges that are marked so", "program": "dft", "known_error": "In our tests on ten faces, ionisation energies were on average 0.4 eV off in HSE06 and 0.8 in r²SCAN, and up to 1.1 and 1.7 too low (MgO), and seven faces' affinities 0.3 and 0.4 eV off on average, and up to 0.9 and 1.2; the surface energy is untested."}, "notes": ["The cut breaks 18.7 Y–O (2.29 to 2.36 Å) and 6.2 Ta–O (2.34 Å) bonds per nm², for the two new faces together.", "The slab is bare and stoichiometric. A learned potential (PET-OMat) chose its cut and starting positions, from which r²SCAN relaxed it, with its middle held. A reconstruction may have been missed.", "The values leave out spin–orbit coupling.", "The remaining notes are on the crystal's structure and ground state.", "In a wide-gap oxide of Ti, V, Nb, Ta, Mo or W, the gap in r²SCAN is typically 0 to 15% below the measured edge of absorption, by our tests."], "values": {"surface_energy_J_per_m2": 1.4, "ionisation_energy_eV": 5.74, "electron_affinity_eV": 1.08, "ionisation_energy_hse06_eV": 6.45, "electron_affinity_hse06_eV": 0.71, "gap_at_face_eV": 4.65, "tensile_surface_stress_averaged_over_directions_N_per_m": 1.8, "outer_atoms_move_out_from_slab_middle_A": {"O": -0.03}}, "structure": {"cell": {"a": 6.99, "b": 10.966, "c": 5.06, "beta": 130.65}, "sites": [["Y", "4e", 0, 0.1314, 0.25], ["Ta", "4e", 0, 0.6018, 0.25], ["O", "8f", 0.1575, 0.2903, 0.6607], ["O", "8f", 0.2426, 0.4686, 0.2118]], "relaxed_in": "r²SCAN", "starting_structure": "a calculated one from the Materials Project", "slab": {"atoms": 60, "thickness_A": 22.9, "surface_cell": {"a": 5.33, "b": 6.5, "gamma": 111.9}}}, "ground_state": {"method": "r²SCAN", "program": "dft", "energy_above_hull_meV_per_atom": 0, "magnetic_order": "none"}, "run_times": {"this_property": ["The learned potential PET-OMat, first guess at the structure, which DFT may not use (12 atoms): 9 s on 4 vCPUs (Intel Xeon).", "The learned potential PET-OMat, screening and relaxations of candidate slabs, 3 runs (at most 128 atoms): from 74 s (1 face) to 5.7 min (14 faces) on 16 vCPUs (AMD EPYC), summing to 8.2 min.", "r²SCAN relaxation in a fixed cell, 6 runs (cell with vacuum): from 14 s (24 atoms, 16 k-points, 6 steps) to 35 s (60 atoms, 12 k-points, 7 steps) on 16 vCPUs (AMD EPYC), summing to 2.1 min.", "r²SCAN single point, 8 runs: from 6 s (12 atoms, 96 k-points) to 29 s (36 atoms, 16 k-points, cell with vacuum) on 4 vCPUs, summing to 2.0 min.", "r²SCAN single point, 4 runs (16 k-points, cell with vacuum): from 11 s (36 atoms) to 20 s (60 atoms) on 16 vCPUs (AMD EPYC), summing to 65 s.", "r²SCAN single point with band energies, 3 runs (16 k-points, cell with vacuum): from 21 s (36 atoms, bands at 38 k-points) to 53 s (60 atoms, bands at 29 k-points) on 16 vCPUs (AMD EPYC), summing to 2.1 min.", "r²SCAN single point with band energies, 2 runs (12 atoms, 45 k-points, bands at 1 k-point): 6 to 7 s each on 4 vCPUs (AMD EPYC).", "HSE06 single point with band energies (12 atoms, 45 k-points, bands at 4 k-points): 8 s on 16 vCPUs (AMD EPYC 9R45).", "HSE06 single point, 3 runs (cell with vacuum): from 82 s (24 atoms, 9 k-points) to 6.1 min (36 atoms, 6 k-points) on 16 vCPUs (AMD EPYC), summing to 13 min.", "Together these used 7.3 vCPU-hours.", "These runs were for 3 cuts of its faces together."]}}